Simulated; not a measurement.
{"guest": "O", "face": "Rh(211)", "about": "O in place of Rh, from the face inwards. That bears on whether it gathers at the face of a growing film of Rh, or is buried in it. The face was cut from the crystal with a = 3.81 Å. It has (111) terraces three atoms wide, between (100) steps. In r²SCAN+rVV10 a thinner clean slab has a lower magnetic state, which isn't used.", "method": "Plane-wave PAW DFT in VASP 6.6.1, with its usual datasets at 450 eV. rev-vdW-DF2 made the structures, from the proposals of the learned potential PET-MAD. RPBE, BEEF-vdW and r²SCAN+rVV10 are single points on those, with all lengths scaled to each one's own lattice. The face is an ideal one, in a small cell with no other defect, and energies are electronic unless they say otherwise. The slab is Rh56, 10.0 Å thick with its lowest 16 atoms held, in a cell of 0.71 nm² by 23.6 Å. Its k-mesh is 3×3 for structures and 4×4 shifted for energies, which are extrapolated from a Gaussian smearing of 0.2 eV, and have a dipole correction. The slab's runs have no spin, and each state was tested for a magnet from one start in rev-vdW-DF2. Against rev-vdW-DF2's, lengths are +1.2% in RPBE, +1.2% in BEEF-vdW, -0.3% in r²SCAN+rVV10. The guest is counted from H2O less H2, in the gas, and the atom that it replaces from solid Rh.", "search": "One Rh atom was replaced in each of 4 of its planes. At each site, PET-MAD relaxed 32 starts up to 1.5 Å off the site, and DFT the lowest one or two that stayed within 2.4 Å of it and left the other atoms on theirs. Any structure in which whole planes of the film had slid was set aside, even if lower, since these values are for the unfaulted film. The guest may be lower between the atoms, on top of the face, or where a neighbour has filled the site, none of which is sought here, and nor is any barrier.", "known_errors": ["Our check against measurements, mostly quoted ones, had only lone atoms in pure metals, with no halogen and only two on a lattice site. It added the interstitials' zero-point energies. For the deepest H's energy against the enthalpy of solution in the bulk, in 14 cases (H), rev-vdW-DF2 was off by a mean 0.11 eV (24% of their mean size), and by 21% in the changes between them, which met our mark. The first figure is 42% in RPBE, 52% in BEEF-vdW and 23% in r²SCAN+rVV10. For the face's state against the deepest, beside the enthalpy of segregation, in 15 cases (C, S, Si and H), rev-vdW-DF2 was off by a mean 0.29 eV (23% of their mean size), and by 56% in the changes between them, which missed our mark. The first figure is 25% in RPBE, 25% in BEEF-vdW and 30% in r²SCAN+rVV10. Those on a lattice site were off by 0.70 eV (50%) and 0.75 eV (79%), against measurements that we had marked beforehand as weak.", "In random samples, the differences between a case's states and tops moved by a mean 0.01 eV (1% of their mean size) and at most 0.10 eV, in 174 cases, with two more k-points each way in rev-vdW-DF2. Lone atoms' formation energies then moved by a mean 0.01 eV (1% of their mean size) and at most 0.14 eV, in 171 cases. The Bader charges' grid wasn't tested.", "Our DFT code, a second code with its own datasets, differed on the energies between states and tops by a mean 0.02 eV (1% of their mean size) and at most 0.14 eV, in 122 cases, and in r²SCAN+rVV10 by a mean 0.02 eV (1% of their mean size) and at most 0.15 eV, in 122 cases. It didn't repeat the formation energies.", "On lattice sites, a larger slab moved those differences in rev-vdW-DF2 by a mean 0.11 eV (13% of their mean size) and at most 0.53 eV, in 18 cases, and the formation energies by a mean 0.09 eV (5% of their mean size) and at most 0.59 eV, in 20 cases.", "Between the atoms, a larger slab moved those differences in rev-vdW-DF2 by a mean 0.08 eV (4% of their mean size) and at most 0.37 eV, in 9 cases, and the formation energies by a mean 0.05 eV (4% of their mean size) and at most 0.20 eV, in 9 cases.", "With three times the starts, on the same potential, 1 of 119 states and 1 of 15 tops were new or over 0.05 eV lower."], "sites": [{"site_under_the_outermost_atoms_Å": 0.0, "the_guest_lies": "beside or over the vacancy, rather than in it", "formation_energy_eV": {"rev-vdW-DF2": 0.53, "RPBE": 0.78, "BEEF-vdW": 0.67, "r²SCAN+rVV10": 0.55, "range": "0.25 eV, 40% of their mean size", "signs": "agree"}, "energy_over_that_at_4.5_Å_eV": {"rev-vdW-DF2": -3.08, "RPBE": -3.08, "BEEF-vdW": -2.94, "r²SCAN+rVV10": -3.08, "range": "0.14 eV, 5% of their mean size", "signs": "agree"}, "in_rev-vdW-DF2": {"move_off_the_site_Å": 2.13, "height_over_the_clean_face's_outermost_atoms_Å": 0.88, "nearest_neighbours_Å": {"Rh": [1.87, 1.9]}, "bader_charge_e": -0.7, "largest_move_of_a_film_atom_Å": 0.13, "it_and_its_neighbours_Å": "O 0.00 0.00 0.88; Rh 0.13 -1.66 0.03; Rh -0.67 0.90 -0.66"}}, {"site_under_the_outermost_atoms_Å": 0.7, "the_guest_lies": "beside or over the vacancy, rather than in it", "formation_energy_eV": {"rev-vdW-DF2": 1.75, "RPBE": 1.94, "BEEF-vdW": 1.74, "r²SCAN+rVV10": 1.82, "range": "0.20 eV, 11% of their mean size", "signs": "agree"}, "energy_over_that_at_4.5_Å_eV": {"rev-vdW-DF2": -1.86, "RPBE": -1.93, "BEEF-vdW": -1.87, "r²SCAN+rVV10": -1.81, "range": "0.12 eV, 6% of their mean size", "signs": "agree"}, "in_rev-vdW-DF2": {"move_off_the_site_Å": 2.03, "height_over_the_clean_face's_outermost_atoms_Å": 0.17, "nearest_neighbours_Å": {"Rh": [1.87, 1.91]}, "bader_charge_e": -0.69, "largest_move_of_a_film_atom_Å": 0.12, "it_and_its_neighbours_Å": "O 0.00 0.00 0.17; Rh 0.11 -1.68 -0.65; Rh -0.77 0.82 -1.37"}}, {"site_under_the_outermost_atoms_Å": 2.2, "the_guest_lies": "beside or over the vacancy, rather than in it", "formation_energy_eV": {"rev-vdW-DF2": 3.31, "RPBE": 3.63, "BEEF-vdW": 3.35, "r²SCAN+rVV10": 3.3, "range": "0.33 eV, 10% of their mean size", "signs": "agree"}, "energy_over_that_at_4.5_Å_eV": {"rev-vdW-DF2": -0.3, "RPBE": -0.24, "BEEF-vdW": -0.25, "r²SCAN+rVV10": -0.33, "range": "0.09 eV, 32% of their mean size", "signs": "agree"}, "in_rev-vdW-DF2": {"move_off_the_site_Å": 0.98, "height_over_the_clean_face's_outermost_atoms_Å": -3.16, "nearest_neighbours_Å": {"Rh": [1.98, 1.99, 1.99]}, "bader_charge_e": -0.75, "largest_move_of_a_film_atom_Å": 0.14, "it_and_its_neighbours_Å": "O 0.00 0.00 -3.16; Rh 1.48 -1.21 -3.68; Rh 0.62 1.31 -4.53; Rh -1.16 -0.87 -4.53"}}, {"site_under_the_outermost_atoms_Å": 4.5, "the_guest_lies": "beside or over the vacancy, rather than in it", "formation_energy_eV": {"rev-vdW-DF2": 3.61, "RPBE": 3.87, "BEEF-vdW": 3.61, "r²SCAN+rVV10": 3.63, "range": "0.26 eV, 7% of their mean size", "signs": "agree"}, "in_rev-vdW-DF2": {"move_off_the_site_Å": 0.99, "height_over_the_clean_face's_outermost_atoms_Å": -3.61, "nearest_neighbours_Å": {"Rh": [1.99, 1.99, 2.01]}, "bader_charge_e": -0.75, "largest_move_of_a_film_atom_Å": 0.06, "it_and_its_neighbours_Å": "O 0.00 0.00 -3.61; Rh -0.62 -1.31 -2.24; Rh 1.16 0.87 -2.24; Rh -1.50 1.22 -3.05"}}], "doubts": ["Some of these results are doubtful; see the notes after them."], "notes_on_the_results": {"doubts": ["The state at 0.7 Å isn't the lowest that was found. A structure with the guest over 2.4 Å from the site lies 0.67 eV lower, in rev-vdW-DF2 on the structures' mesh, and such structures weren't sought for themselves.", "The state at 2.2 Å isn't the lowest that was found. A structure with the guest over 2.4 Å from the site lies 1.79 eV lower, in rev-vdW-DF2 on the structures' mesh, and such structures weren't sought for themselves."]}, "run_times": ["rev-vdW-DF2 single points on a crystal at several volumes in VASP (1 atoms): 361 s on 16 vCPUs (AMD EPYC).", "RPBE single points on a crystal at several volumes in VASP (1 atoms): 28 s on 16 vCPUs (Intel Xeon).", "BEEF-vdW single points on a crystal at several volumes in VASP (1 atoms): 242 s on 16 vCPUs (Intel Xeon).", "r²SCAN+rVV10 single points on a crystal at several volumes in VASP (1 atoms): 82 s on 16 vCPUs (AMD EPYC).", "a search with the learned potential PET-MAD, 5 runs (56 atoms): 60 to 116 s each on 16 vCPUs (AMD EPYC, Intel Xeon).", "rev-vdW-DF2 relaxation of a slab in VASP, with the learned potential PET-MAD choosing the steps, 12 runs (56 atoms): 1,282 to 2,815 s each on 16 vCPUs (AMD EPYC, Intel Xeon).", "rev-vdW-DF2 single point on a slab in VASP, with Bader's charges by critic2, 7 runs (56 atoms): 820 to 1,715 s each on 16 vCPUs (AMD EPYC).", "RPBE, BEEF-vdW and r²SCAN+rVV10 single points on a slab in VASP, 5 runs (56 atoms): 3,254 to 6,125 s each on 16 vCPUs (AMD EPYC, Intel Xeon).", "rev-vdW-DF2 test for spin in VASP, 5 runs (56 atoms): 4,342 to 16,953 s each on 16 vCPUs (AMD EPYC).", "rev-vdW-DF2 relaxation of a molecule, and its single points in four functionals, in VASP, 2 runs (2 to 3 atoms): 132 to 209 s each on 16 vCPUs (AMD EPYC)."]}